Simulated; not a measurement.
{"formula": "CaHfO3", "space_group": "Pnma", "property": "large polarons", "method": {"name": "r²SCAN, by Fröhlich's model and Feynman's solution of it, from the band masses, the Born charges and the vibrations at Γ", "program": "dft", "known_error": "In our tests on six simple semiconductors and halides, the electrons' coupling lay within 20% of the value that follows from measurements in five (listed by Devreese, arXiv:cond-mat/0004497) and was half of it in CuCl (whose measured phonon we took from memory), and holes, edges of d or f bands and compounds of Pb, Bi or Po weren't tested."}, "notes": ["Spin–orbit coupling is left out. Where an edge is made of the levels of Hf, other than s levels, it can change that carrier's mass severalfold, and the other values change with the mass.", "Masses are in electron masses, at the polar phonons' energy from each band edge, and α is the Fröhlich coupling. The model leaves out short-range forces, which can trap a carrier whatever its α.", "The remaining notes are on the crystal's structure and ground state.", "The gap in r²SCAN is typically 20 to 30% too narrow, by our tests."], "structure": {"cell": {"a": 5.734, "b": 7.969, "c": 5.556}, "sites": [["Ca", "4c", 0.0501, 0.25, 0.4873], ["Hf", "4a", 0, 0, 0], ["O", "4c", 0.4618, 0.25, 0.6038], ["O", "8d", 0.2011, 0.5548, 0.6985]], "relaxed_in": "r²SCAN", "starting_structure": "a calculated one from the Materials Project"}, "values": {"electron_frohlich_coupling": 2.82, "electron_polaron_binding_meV": 210, "electron_polaron_mass_m_e": 1.8, "hole_frohlich_coupling": 3.68, "hole_polaron_binding_meV": 280, "hole_polaron_mass_m_e": null, "mean_longitudinal_polar_phonon_meV": 72}, "ground_state": {"method": "r²SCAN", "program": "dft", "energy_above_hull_meV_per_atom": 0, "magnetic_order": "none"}, "notes_on_the_results": {"notes": ["ε∞ is 4.09 and ε₀ is 29.5, and 1/ε∞ − 1/ε₀, as a mean over directions, is 0.210. The longitudinal polar modes that screen most lie between 47 and 89 meV.", "Electrons, at Γ: the conductivity mass is 0.97, and α uses ⟨√m⟩² = 0.91. Summed over the polar modes, α is 2.82, and with a mean phonon of 72 meV the length √(ħ/2mω) is 7.6 Å. The polaron is bound by 210 meV, and its mass is 1.8.", "Holes, at Γ: the conductivity mass is 1.6, and α uses ⟨√m⟩² = 1.6. Summed over the polar modes, α is 3.68, and with a mean phonon of 72 meV the length √(ħ/2mω) is 5.8 Å. The polaron is bound by 280 meV, and its mass is 4.6. With the band's anisotropy, the coupling adds to the polaron's mass, to first order, as α = 4.67 would in a round band. By direction and band, the masses run from about 0.67 to 5.5 or more, so one mass stands for them only roughly. So heavy a carrier, with so short a length, may really be a small polaron, which this model doesn't describe. The band is no ellipsoid, and by a rough estimate its warping could change the polaron's mass by over a fifth. So the polaron's mass counts as no value.", "Each band within 0.12 eV of an edge is calculated out to 0.4 Å⁻¹ from it, and interpolated smoothly between the calculated directions. The conductivity mass is from the carriers' mean squared speed in those bands, by Boltzmann's weights. Their kT is set to two fifths of the phonons' energy, so that a parabolic band's current would be carried at that energy.", "For the coupling and the range of masses, a band is taken as a parabola in each direction, which understates α and the polaron's mass where it flattens further out. Where it doesn't reach the phonons' energy, the parabola is fitted where it comes nearest to that, and is rough. In the coupling, a split-off band counts by its Boltzmann factor at 300 K, or is left out if it's over 0.04 eV away and flat in some direction. A polaron's mass is the conductivity mass times the factor that Feynman's whole solution gives for the ellipsoid that best fits its band."]}, "run_times": {"this_property": ["r²SCAN DFPT Γ-point phonons, permittivity and Born charges with their ground state (20 atoms, 36 k-points, 144-point k-mesh for the field's response in a reduced basis): 7.0 min on 16 vCPUs (Intel Xeon).", "r²SCAN single point with band energies (20 atoms, 36 k-points, bands at 56 k-points): 6 s on 16 vCPUs (AMD EPYC).", "r²SCAN single point with band energies, 2 runs (20 atoms, 36 k-points): 30 s (bands at 6 k-points) and 74 s (bands at 169 k-points) on 4 vCPUs (Intel Xeon).", "Together these used 2.0 vCPU-hours."]}}